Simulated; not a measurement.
{"formula": "Zr3RhPt2Al3", "space_group": "P-62m", "property": "phonon-limited electrical resistivity", "method": {"name": "An attempt at harmonic phonons and their coupling to the electrons by linear response in r²SCAN, without spin–orbit coupling", "program": "dft", "known_error": "In our tests, several metals that have been made had an imaginary phonon in PBEsol, and of the 48 that didn't, three had one in r²SCAN."}, "values": {"resistivity_300K_microohm_cm": null}, "structure": {"cell": {"a": 7.042, "c": 3.685}, "sites": [["Zr", "3f", 0.4061, 0, 0], ["Rh", "1a", 0, 0, 0], ["Pt", "2d", "1/3", "2/3", 0.5], ["Al", "3g", 0.7501, 0, 0.5]], "relaxed_in": "r²SCAN", "starting_structure": "a calculated one from the Open Quantum Materials Database"}, "ground_state": {"method": "r²SCAN", "program": "dft", "energy_above_hull_meV_per_atom": 0, "magnetic_order": "none"}, "notes_on_the_results": {"notes": ["No value is given. In r²SCAN it has an imaginary harmonic phonon, of 7.7i meV at q = (0.5, 0, 0.5) in the reciprocal axes of the cell that is given. The crystal may distort, or be held by its atoms' own motion, or the functional may be wrong. In that phonon, Al has 54% of the atoms' mean square displacement and Rh 42%. That displacement is 55% in the plane of a and b and 45% along c. Of the mean square motion between Al and its nearest neighbours (Pt and Rh), 10% is along the bonds and the rest across them. Spin–orbit coupling is left out, which may matter with Pt."]}, "run_times": {"this_property": ["r²SCAN single point, 2 runs (9 atoms): 9 s (96 k-points) and 19 s (686 k-points) on 4 vCPUs (Intel Xeon).", "r²SCAN relaxation (9 atoms, 270 k-points, 5 steps): 56 s on 4 vCPUs (Intel Xeon).", "r²SCAN DFPT electron–phonon coupling with its ground state, Boltzmann resistivity and Eliashberg equations, stopped early after an imaginary phonon (9 atoms, 128 k-points, 16-point q-mesh): 3.4 min on 60 vCPUs (Intel Xeon).", "Together these used 3.5 vCPU-hours."]}}